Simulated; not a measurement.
{"formula": "SrBe2H6", "space_group": "C2/m", "property": "spin–orbit splittings at the band edges", "method": {"name": "r²SCAN with spin–orbit coupling", "program": "dft", "known_error": "In our tests on 11 semiconductors with no atom heavier than tellurium, r²SCAN's split-off energies were typically 5% under the measured ones (in Carrier and Wei, arXiv:cond-mat/0403409), while its gaps are usually too narrow, and its spin splittings have had only one test against measurement (Sakano et al., arXiv:1205.3005)."}, "notes": ["The bands, and so the gap, were made self-consistent with spin–orbit coupling, with no atom moved.", "The crystal has an inversion, which with time reversal keeps every level twofold, so no band's spins are split.", "Coordinates of k are in the reciprocal axes of the conventional cell.", "The remaining notes are on the crystal's structure and ground state.", "The gap in r²SCAN is typically 20 to 30% too narrow, by our tests."], "structure": {"cell": {"a": 5.149, "b": 7.536, "c": 4.509, "beta": 100.33}, "sites": [["Sr", "2a", 0, 0, 0], ["Be", "4h", 0, 0.3628, 0.5], ["H", "4i", 0.3114, 0, 0.5687], ["H", "8j", 0.1268, 0.2788, 0.761]], "relaxed_in": "r²SCAN", "starting_structure": "a calculated one from the Alexandria database"}, "values": {"r²SCAN_gap_without_the_coupling_eV": 3.54, "r²SCAN_gap_with_the_coupling_eV": 3.54, "valence_top_at": "near k = (0.24, 0.2, 0.18)", "conduction_bottom_at": "Γ", "valence_spin_splitting_meV": 0, "valence_spin_splitting_coefficient_α_eV_Å": 0, "conduction_spin_splitting_meV": 0, "conduction_spin_splitting_coefficient_α_eV_Å": 0}, "ground_state": {"method": "r²SCAN", "program": "dft", "energy_above_hull_meV_per_atom": 41, "magnetic_order": "none"}, "notes_on_the_results": {"notes": ["Without the coupling, neither edge is a threefold level that lies clear of the other bands, so no split-off energy is given."]}, "run_times": {"this_property": ["r²SCAN+SOC single point with band energies (9 atoms, 5×5×5 k-mesh, with a search for the band edges over many further k-points): 7 s on 16 vCPUs (Intel Xeon)."]}}